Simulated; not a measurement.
{"formula": "Y2Sc2BCl5", "space_group": "C2/m", "property": "Bader charges", "method": {"name": "r²SCAN, with Bader's analysis of the density", "program": "our DFT code", "known_error": "In our tests on over 100 crystals, our DFT code's and VASP's mean charges of an element differed by 0.01 e in the median, and by about 0.3 e at most, in perchlorates, where our DFT code's match a calculation with all the electrons."}, "notes": ["Sites are numbered by element in the order of the structure's list, and are given only where an element's atoms differ by 0.05 e or more.", "A Bader charge is not an oxidation state: in a salt it's usually smaller, and in an alloy it also counts how the atoms share the space.", "Our own script averages the atoms' charges, and gives any maximum of the density on a bond between two like atoms of a non-metal or metalloid to those atoms.", "Electrons between the atoms, as in an electride, count as an atom's unless the density has a maximum there."], "values": {"mean_charges_e": {"Y": 1.71, "Sc": 1.61, "B": -2.54, "Cl": -0.82}, "charges_of_unlike_sites_e": {"Cl1": -0.86, "Cl2": -0.83, "Cl3": -0.79}, "mean_basin_volumes_Å3": {"Y": 15.7, "Sc": 11.5, "B": 23.3, "Cl": 30.3}}, "structure": {"cell": {"a": 16.41, "b": 3.709, "c": 7.834, "beta": 103.59}, "sites": [["Y", "4i", 0.5005, 0, 0.2193], ["Sc", "4i", 0.1454, 0, 0.0756], ["B", "2a", 0, 0, 0], ["Cl", "2c", 0, 0, 0.5], ["Cl", "4i", 0.3254, 0, 0.145], ["Cl", "4i", 0.3277, 0, 0.6855]], "relaxed_in": "r²SCAN", "starting_structure": "a calculated one from the Open Quantum Materials Database"}, "ground_state": {"method": "r²SCAN", "program": "our DFT code", "energy_above_hull_meV_per_atom": 21, "magnetic_order": "none"}, "run_times": {"this_property": ["Our DFT code, r²SCAN single point with Bader charges (10 atoms, 450 k-points): 13 s on 16 vCPUs (Intel Xeon)."]}}